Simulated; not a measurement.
{"material": "Sn(100) on Ti-ended Ti₂GaC(0001) (211 MAX structure)", "family": "metal films on conducting carbides and nitrides", "design": {"metal": "Sn(100)", "substrate": "Ti2GaC(0001):Ti"}, "interface": "Sn(100) on Ti-ended Ti₂GaC(0001) (211 MAX structure)", "metal_structure": "β-tin", "model": "A clean film on a clean face, at 0 K. It is strained to a common cell with at least six of its atoms to a layer, and never to a smaller one or a multiple of that, even where the two lattices match, so it usually meets the face at many different sites. The work of adhesion is the work to part them, or twice the metal's surface energy if that is less. The contact angle follows from it by the Young–Dupré equation.", "method": "r²SCAN+rVV10 with PAW at 450 eV, in the DFT code. The learned potential PET-MAD searched for the face's reconstruction and the film's placing, and DFT relaxed the lowest that it found, with the ceramic's lower half held and the film's outer layers rigid. There is no dipole correction. Each material's crystal and surface energy, and an insulator's band edges, were calculated once beforehand, and aren't among this design's timed runs.", "check_against_measurements": {"summary": "The work of adhesion was compared with published wetting, mostly read at second hand (Samsonov 1980, Xiao 1996, Nicholas 1998, Frage 2002, and others). Nearly all is of liquid drops, whose works were divided by 0.78, the median ratio of the liquids' measured tensions to the calculated surface energies. Only six pairs on these crystals were scored, too few for a verdict. Changes between Ag, Cu, Co and Ni on TiN were 0.89 J/m² off, against 1.68 for predicting none. The one change of substrate was 2.7 J/m² off, against a single doubtful angle for Co on ZrN, so the least change is supported only for a change of metal. On TiN and TiC, Ag, Cu, Co and Sn came out 0.5 to 1.2 J/m² too high. Pairs that reacted in the laboratory or were disputed were left out, though some are allowed here, such as Co on TiC. The angle was not scored, and the height is unchecked. Those six are all on the rock salt structure. Two that were found later, Cu on Mo₂C and Ag on Ti₂SnC, were missed by 0.1 and 0.2 J/m². The second was calculated to wet fully, so its value is just twice silver's surface energy. The other structures are unchecked, as are films of Sb, Bi and compounds.", "properties": {"work of adhesion": {"bar": "missed, with an error in a change of 1.30 J/m² where at most 0.45 was allowed, on 4 independent changes where 8 were needed", "least_change_taken_as_resolved": "1.5 J/m²"}}}, "warnings": ["This face's ending names its highest atoms, or an ionic crystal's highest cation, which needn't make up its whole outer plane."], "caution": "Some of these results are doubtful; see the notes after them.", "work_of_adhesion_J_per_m2": 1.19, "work_to_part_J_per_m2": 3.37, "work_to_part_before_sides_relax_J_per_m2": 3.6, "work_to_part_by_PET_MAD_J_per_m2": 3.0, "given_back_as_sides_relax_J_per_m2": {"film": 0.21, "ceramic": 0.02}, "contact_angle_degrees": 0, "metal_surface_energy_J_per_m2": 0.59, "ceramic_surface_energy_mean_of_both_faces_J_per_m2": 2.48, "first_layer_above_highest_ceramic_atom_angstrom": 2.32, "first_layer_to_nearest_ceramic_atom": {"Sn–Ti": {"least_angstrom": 2.74, "mean_angstrom": 2.8, "film_atoms": 10, "film_atoms_near_the_least": 10, "near_means_within_angstrom": 0.35}, "Sn–C": {"least_angstrom": 3.53, "mean_angstrom": 3.67, "film_atoms": 10, "film_atoms_near_the_least": 10, "near_means_within_angstrom": 0.35}, "Sn–Ga": {"least_angstrom": 6.94, "mean_angstrom": 6.97, "film_atoms": 10, "film_atoms_near_the_least": 10, "near_means_within_angstrom": 0.35}}, "in_the_top_angstrom_of_a_cell_of_the_bare_face": "1 Ti", "area_angstrom2": 97.4, "film_principal_strains": [0.0435, 0.0083], "angle_as_laid_between_film_shortest_in_plane_bond_and_face_shortest_repeat_degrees": 14.6, "k_mesh": [4, 2, 1], "crystals": ["Ti₂GaC is indexed in P63/mmc, with a = 3.061 Å, c = 13.313 Å, as DFT relaxed it. It started from the Materials Project's entry mp-12537, which PET-MAD relaxed first."], "structure_relaxed_by_PET_MAD": {"cell_angstrom": [[-3.061, 5.302, 0.0], [-13.775, -7.953, 0.0], [0.0, 0.0, 33.129]], "elements": ["Ti", "Ti", "Ti", "Ti", "Ti", "Ti", "Ti", "Ti", "Ti", "Ti", "Ti", "Ti", "C", "C", "C", "C", "C", "C", "C", "C", "C", "C", "C", "C", "Ti", "Ti", "Ti", "Ti", "Ti", "Ti", "Ti", "Ti", "Ti", "Ti", "Ti", "Ti", "Ga", "Ga", "Ga", "Ga", "Ga", "Ga", "Ga", "Ga", "Ga", "Ga", "Ga", "Ga", "Ti", "Ti", "Ti", "Ti", "Ti", "Ti", "Ti", "Ti", "Ti", "Ti", "Ti", "Ti", "C", "C", "C", "C", "C", "C", "C", "C", "C", "C", "C", "C", "Ti", "Ti", "Ti", "Ti", "Ti", "Ti", "Ti", "Ti", "Ti", "Ti", "Ti", "Ti", "Ga", "Ga", "Ga", "Ga", "Ga", "Ga", "Ga", "Ga", "Ga", "Ga", "Ga", "Ga", "Sn", "Sn", "Sn", "Sn", "Sn", "Sn", "Sn", "Sn", "Sn", "Sn", "Sn", "Sn", "Sn", "Sn", "Sn", "Sn", "Sn", "Sn", "Sn", "Sn", "Sn", "Sn", "Sn", "Sn", "Sn", "Sn", "Sn", "Sn", "Sn", "Sn", "Sn", "Sn", "Sn", "Sn", "Sn", "Sn", "Sn", "Sn", "Sn", "Sn"], "positions_angstrom": [[-12.221, -3.55, 16.664], [-10.682, -6.18, 16.65], [-9.147, -3.523, 16.55], [-7.65, -0.892, 16.594], [-10.706, -0.887, 16.551], [-6.107, -3.553, 16.594], [-4.636, -0.866, 16.54], [-3.066, 1.752, 16.575], [-6.126, 1.781, 16.559], [-1.578, -0.912, 16.606], [-13.799, -6.181, 16.64], [-15.336, -3.518, 16.634], [-13.777, -2.658, 15.52], [-12.243, -5.307, 15.506], [-10.711, -2.66, 15.466], [-9.178, -0.005, 15.417], [-9.178, -5.303, 15.453], [-7.634, -2.659, 15.414], [-6.142, 0.007, 15.396], [-4.599, 2.647, 15.424], [-4.599, -2.648, 15.419], [-3.077, -0.006, 15.437], [-1.544, 2.657, 15.482], [-0.022, 0.0, 15.491], [-13.777, -4.417, 14.348], [-12.247, -7.07, 14.347], [-10.727, -4.43, 14.318], [-9.182, -1.776, 14.285], [-12.26, -1.784, 14.322], [-7.651, -4.428, 14.28], [-6.129, -1.77, 14.277], [-4.596, 0.888, 14.275], [-7.663, 0.885, 14.278], [-3.065, -1.764, 14.277], [-1.53, 0.887, 14.313], [-3.063, 3.546, 14.313], [-12.261, -3.539, 12.134], [-10.727, -6.195, 12.135], [-9.204, -3.546, 12.116], [-7.661, -0.884, 12.108], [-10.735, -0.903, 12.117], [-6.129, -3.532, 12.106], [-4.591, -0.884, 12.104], [-3.044, 1.784, 12.12], [-6.127, 1.773, 12.105], [-1.52, -0.868, 12.12], [-13.764, -6.175, 12.139], [-15.293, -3.524, 12.138], [-13.775, -4.418, 9.931], [-12.245, -7.07, 9.931], [-10.714, -4.418, 9.931], [-9.184, -1.767, 9.931], [-12.245, -1.767, 9.931], [-7.653, -4.418, 9.931], [-6.122, -1.767, 9.931], [-4.592, 0.884, 9.931], [-7.653, 0.884, 9.931], [-3.061, -1.767, 9.931], [-1.531, 0.884, 9.931], [-3.061, 3.535, 9.931], [-13.775, -2.651, 8.8], [-12.245, -5.302, 8.8], [-10.714, -2.651, 8.8], [-9.183, 0.0, 8.8], [-9.183, -5.302, 8.8], [-7.653, -2.651, 8.8], [-6.122, 0.0, 8.8], [-4.592, 2.651, 8.8], [-4.592, -2.651, 8.8], [-3.061, 0.0, 8.8], [-1.53, 2.651, 8.8], [0.0, 0.0, 8.8], [-12.244, -3.534, 7.637], [-10.714, -6.185, 7.637], [-9.183, -3.534, 7.637], [-7.652, -0.883, 7.637], [-10.714, -0.883, 7.637], [-6.122, -3.534, 7.637], [-4.591, -0.883, 7.637], [-3.061, 1.768, 7.637], [-6.122, 1.768, 7.637], [-1.53, -0.883, 7.637], [-13.775, -6.185, 7.637], [-15.306, -3.534, 7.637], [-13.776, -4.418, 5.5], [-12.246, -7.069, 5.5], [-10.715, -4.418, 5.5], [-9.184, -1.767, 5.5], [-12.246, -1.767, 5.5], [-7.654, -4.418, 5.5], [-6.123, -1.767, 5.5], [-4.593, 0.884, 5.5], [-7.654, 0.884, 5.5], [-3.062, -1.767, 5.5], [-1.532, 0.884, 5.5], [-3.062, 3.535, 5.5], [-10.62, 2.522, 18.991], [-13.358, 0.922, 18.983], [-15.384, -1.621, 19.004], [-18.56, -1.968, 18.958], [-20.651, -4.687, 18.935], [-9.264, -0.221, 18.984], [-11.981, -1.809, 19.003], [-14.038, -4.366, 19.059], [-17.491, -4.934, 19.045], [-19.815, -7.702, 18.995], [-7.481, 0.434, 21.743], [-10.326, -1.034, 21.721], [-13.015, -2.808, 21.768], [-15.835, -4.305, 21.749], [-18.494, -6.044, 21.818], [-9.436, 2.887, 21.78], [-12.286, 1.371, 21.742], [-14.972, -0.44, 21.734], [-17.785, -1.867, 21.801], [-20.409, -3.638, 21.748], [-10.249, 2.366, 24.696], [-13.004, 0.776, 24.696], [-15.759, -0.815, 24.696], [-18.514, -2.406, 24.696], [-21.269, -3.996, 24.696], [-9.407, -0.682, 24.696], [-12.162, -2.273, 24.696], [-14.917, -3.864, 24.696], [-17.672, -5.454, 24.696], [-20.428, -7.045, 24.696], [-7.341, 0.51, 27.63], [-10.096, -1.08, 27.63], [-12.851, -2.671, 27.63], [-15.606, -4.261, 27.63], [-18.361, -5.852, 27.63], [-9.56, 2.764, 27.63], [-12.316, 1.173, 27.63], [-15.07, -0.417, 27.63], [-17.826, -2.008, 27.63], [-20.581, -3.599, 27.63]]}, "structure_relaxed_by_DFT": {"cell_angstrom": [[-3.061, 5.302, 0.0], [-13.775, -7.953, 0.0], [0.0, 0.0, 33.129]], "elements": ["Ti", "Ti", "Ti", "Ti", "Ti", "Ti", "Ti", "Ti", "Ti", "Ti", "Ti", "Ti", "C", "C", "C", "C", "C", "C", "C", "C", "C", "C", "C", "C", "Ti", "Ti", "Ti", "Ti", "Ti", "Ti", "Ti", "Ti", "Ti", "Ti", "Ti", "Ti", "Ga", "Ga", "Ga", "Ga", "Ga", "Ga", "Ga", "Ga", "Ga", "Ga", "Ga", "Ga", "Ti", "Ti", "Ti", "Ti", "Ti", "Ti", "Ti", "Ti", "Ti", "Ti", "Ti", "Ti", "C", "C", "C", "C", "C", "C", "C", "C", "C", "C", "C", "C", "Ti", "Ti", "Ti", "Ti", "Ti", "Ti", "Ti", "Ti", "Ti", "Ti", "Ti", "Ti", "Ga", "Ga", "Ga", "Ga", "Ga", "Ga", "Ga", "Ga", "Ga", "Ga", "Ga", "Ga", "Sn", "Sn", "Sn", "Sn", "Sn", "Sn", "Sn", "Sn", "Sn", "Sn", "Sn", "Sn", "Sn", "Sn", "Sn", "Sn", "Sn", "Sn", "Sn", "Sn", "Sn", "Sn", "Sn", "Sn", "Sn", "Sn", "Sn", "Sn", "Sn", "Sn", "Sn", "Sn", "Sn", "Sn", "Sn", "Sn", "Sn", "Sn", "Sn", "Sn"], "positions_angstrom": [[-12.257, -3.554, 16.62], [-10.709, -6.169, 16.606], [-9.173, -3.491, 16.557], [-7.667, -0.875, 16.562], [-10.747, -0.862, 16.558], [-6.115, -3.545, 16.568], [-4.656, -0.84, 16.542], [-3.079, 1.771, 16.54], [-6.127, 1.808, 16.553], [-1.592, -0.897, 16.565], [-13.825, -6.168, 16.596], [-15.367, -3.501, 16.588], [-13.797, -2.646, 15.494], [-12.264, -5.302, 15.478], [-10.737, -2.64, 15.467], [-9.199, 0.005, 15.42], [-9.203, -5.276, 15.445], [-7.647, -2.639, 15.417], [-6.16, 0.03, 15.399], [-4.613, 2.663, 15.402], [-4.613, -2.625, 15.434], [-3.097, 0.008, 15.429], [-1.563, 2.678, 15.449], [-0.049, 0.021, 15.46], [-13.792, -4.402, 14.328], [-12.264, -7.055, 14.328], [-10.742, -4.409, 14.317], [-9.204, -1.759, 14.293], [-12.275, -1.765, 14.319], [-7.671, -4.41, 14.289], [-6.143, -1.754, 14.278], [-4.616, 0.899, 14.271], [-7.678, 0.903, 14.281], [-3.087, -1.75, 14.275], [-1.554, 0.901, 14.297], [-3.085, 3.561, 14.294], [-12.259, -3.527, 12.129], [-10.732, -6.181, 12.13], [-9.202, -3.538, 12.12], [-7.674, -0.874, 12.113], [-10.737, -0.894, 12.122], [-6.136, -3.524, 12.109], [-4.6, -0.88, 12.106], [-3.064, 1.786, 12.114], [-6.136, 1.774, 12.108], [-1.545, -0.865, 12.114], [-13.78, -6.182, 12.13], [-15.3, -3.522, 12.128], [-13.775, -4.418, 9.931], [-12.245, -7.07, 9.931], [-10.714, -4.418, 9.931], [-9.184, -1.767, 9.931], [-12.245, -1.767, 9.931], [-7.653, -4.418, 9.931], [-6.122, -1.767, 9.931], [-4.592, 0.884, 9.931], [-7.653, 0.884, 9.931], [-3.061, -1.767, 9.931], [-1.531, 0.884, 9.931], [-3.061, 3.535, 9.931], [-13.775, -2.651, 8.8], [-12.245, -5.302, 8.8], [-10.714, -2.651, 8.8], [-9.183, 0.0, 8.8], [-9.183, -5.302, 8.8], [-7.653, -2.651, 8.8], [-6.122, 0.0, 8.8], [-4.592, 2.651, 8.8], [-4.592, -2.651, 8.8], [-3.061, 0.0, 8.8], [-1.53, 2.651, 8.8], [0.0, 0.0, 8.8], [-12.244, -3.534, 7.637], [-10.714, -6.185, 7.637], [-9.183, -3.534, 7.637], [-7.652, -0.883, 7.637], [-10.714, -0.883, 7.637], [-6.122, -3.534, 7.637], [-4.591, -0.883, 7.637], [-3.061, 1.768, 7.637], [-6.122, 1.768, 7.637], [-1.53, -0.883, 7.637], [-13.775, -6.185, 7.637], [-15.306, -3.534, 7.637], [-13.776, -4.418, 5.5], [-12.246, -7.069, 5.5], [-10.715, -4.418, 5.5], [-9.184, -1.767, 5.5], [-12.246, -1.767, 5.5], [-7.654, -4.418, 5.5], [-6.123, -1.767, 5.5], [-4.593, 0.884, 5.5], [-7.654, 0.884, 5.5], [-3.062, -1.767, 5.5], [-1.532, 0.884, 5.5], [-3.062, 3.535, 5.5], [-10.487, 2.462, 18.929], [-13.217, 0.806, 18.964], [-15.397, -1.472, 18.958], [-18.544, -2.003, 18.906], [-20.717, -4.596, 18.931], [-9.289, -0.421, 18.932], [-12.023, -1.99, 18.949], [-14.202, -4.346, 18.971], [-17.686, -5.089, 18.943], [-20.017, -7.656, 18.914], [-7.256, 0.377, 21.699], [-10.032, -1.157, 21.714], [-12.824, -2.745, 21.735], [-15.53, -4.455, 21.722], [-18.305, -6.012, 21.741], [-9.346, 2.76, 21.7], [-12.125, 1.174, 21.729], [-14.907, -0.474, 21.723], [-17.636, -2.072, 21.708], [-20.323, -3.694, 21.714], [-10.139, 2.316, 24.628], [-12.894, 0.725, 24.628], [-15.649, -0.865, 24.628], [-18.404, -2.456, 24.628], [-21.159, -4.047, 24.628], [-9.297, -0.733, 24.628], [-12.052, -2.323, 24.628], [-14.807, -3.914, 24.628], [-17.562, -5.505, 24.628], [-20.317, -7.095, 24.628], [-7.231, 0.46, 27.562], [-9.986, -1.13, 27.562], [-12.741, -2.721, 27.562], [-15.496, -4.312, 27.562], [-18.251, -5.902, 27.562], [-9.45, 2.714, 27.562], [-12.205, 1.123, 27.562], [-14.96, -0.468, 27.562], [-17.715, -2.058, 27.562], [-20.47, -3.649, 27.562]]}, "work_of_adhesion_is_capped": "The calculated work to part is larger than the metal's own work of cohesion, so the work of adhesion is the latter. The work to part is the interface's, and a margin of under about 0.1 J/m² doesn't settle which would break first.", "notes_on_the_results": {"known_limit": "The work to part is the strained film's, while the metal's surface energy is the unstrained one. The contact angle, the cap on the work of adhesion and any interface energy therefore mix the two, and may be biased where the strain changes the film's area by over 5%, as it does in this cell. The size of that bias wasn't calculated. ", "warnings": ["The first layer's atoms have moved sideways against one another by 0.5 Å in rms, so that layer has turned or rearranged under the rest of the film, and the results are for that structure. In PET-MAD this placing takes 3.00 J/m² to part, against a median of 2.99 for all 16."]}, "run_times": ["search of a film's placings with PET-MAD (136 atoms): 68 s on 16 vCPUs (Intel Xeon).", "r²SCAN+rVV10 relaxation of a slab, 5 runs (40 to 136 atoms): 63 to 718 s each on 16 vCPUs (AMD EPYC, Intel Xeon)."]}